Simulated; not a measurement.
{"reaction": "[PtCl₂(OH)₂(H₂O)₂] + 2 e⁻ ⇌ [PtCl₂(OH)₂]²⁻ + 2 H₂O", "what": "Reduction of Pt(IV) with 2 × chloride, at a net charge of 0, to Pt(II), with no proton", "ligand": {"name": "chloride", "as_a_neutral_molecule": "HCl", "SMILES_without_its_movable_protons,_and_with_its_donors_numbered": "[Cl-:1]"}, "about": "An equilibrium in water at 25 °C and infinite dilution, of the sort that decides what wet etches, cleans and polishes dissolve and keep in solution. A complex here has one central atom, and is given in its lowest form found, with whatever number of bound waters that has. Ions and ligands are crossed to fill series, so many of these species would really precipitate, polymerise or react further, or form too slowly to be seen, and none of that is considered.", "series": ["Reduction of M(IV) with 2 × chloride, at a net charge of 0, to M(II), with no proton", "Reduction of Pt(IV) with 2 × L, at a net charge of 0, to Pt(II), with no proton", "Reduction of Pt(IV) with n × chloride, at a net charge of 0, to Pt(II), with no proton", "Reduction of Pt(IV) with 2 × chloride, at a net charge of q, to Pt(II), with no proton"], "method": {"solvent": "There are two models of the water, both inside a continuum. The fuller one gives each solute 12 explicit outer waters, beyond any that are bound to its centre. The other has no outer waters. The continuum has no hydrogen bonds, and hydrates small or highly charged ions too weakly, so without outer waters a reaction that neutralises charge is often too favourable by many powers of ten.", "structures": "The learned potential OrbMol-v2, with a cheap continuum and corrections from DFT, searched the number of bound waters, the donors, the protons' places, the shape and the conformation. The lowest forms were then relaxed in B3LYP-D4 by PySCF, in C-PCM water with SMD's radii, with def2-SVP on H to F, def2-TZVP on heavier atoms (less the main groups' f functions), and diffuse functions on N, chalcogens and halogens. They were ranked by their free energy in ωB97M-V, the main method, less 8 kJ/mol for each bound water, which is our estimate of its gain from outer waters. The lowest was given outer waters, as were any close second and any likely form with one or two more bound waters, which may last only among outer ones. The lowest of those was then taken, by that method and the potential's vibrations, or by DFT's own where those were in doubt. It's used in every method. The model with no outer waters uses the form from which that cluster was begun, which needn't be its own lowest. Except under its clusters, a species is described below as it is with no outer waters.", "outer_waters": "The learned potential searched about 250 arrangements of the outer waters on that form, and B3LYP-D4 relaxed the whole of the likeliest cluster in which the solute keeps its protons and ligands. Its vibrations are from one-sided differences of DFT's forces, less the potential's estimate of their anharmonic error. A solute X has the chemical potential of X(H₂O)₁₂, less that of (H₂O)₁₂ at a twelfth of the liquid's concentration. One minimum so stands for the liquid's many arrangements. Bound waters may come off as it relaxes, which leaves more than 12 outer ones, and those further ones are subtracted at water's own chemical potential. The solute's conformation isn't searched again among the waters, so it may keep an inner hydrogen bond that they would really open. A free ligand, or an ion with only water's ligands, usually has the mean of two or three independent searches. Any CCSD(T) value with outer waters is ωB97M-V's, plus what CCSD(T) changes in the reaction without them, in which each proton is for this counted as H₃O⁺ less H₂O. There is none if a species has another form among the waters.", "free_energies": "All methods share the terms for nuclear motion: a rigid rotor with B3LYP-D4's unscaled harmonic vibrations, from differences of its forces, with Grimme's free-rotor entropy for modes under about 100 cm⁻¹. Small imaginary wavenumbers, which waters' nearly free turns often give, count as real. The terms include the spin's multiplicity and the symmetry number, which for a complex and its clusters is that of its donors on the nearest ideal polyhedron, halved if it's chiral and its ligand isn't. A linear complex has the whole molecule's, if that is larger. Other forms, conformers and orbital degeneracy aren't counted. Solutes are at 1 mol/L, and water is the pure liquid.", "stand_ins": "So it searched again, with a closed-shell element standing in for the centre, for the forms and outer waters of [PtCl₂(OH)₂]²⁻. DFT relaxed both results with the real element, and the second was taken if it was clearly lower or a new form.", "energies": "Final energies are single points by PySCF, in the def2-TZVPD basis with density fitting, in SMD's continuum of water at 25 °C, with SMD18's radii for Br and I and at least 2 Å for each metal. Elements past Kr have def2's scalar-relativistic core potentials, and there is no other relativity, no spin–orbit coupling and no counterpoise correction. The second continuum is C-PCM, with 1.2 times the van der Waals radii (1.32 Å for H, and at least 2.4 Å for metals) and no surface tensions. The values in a vacuum are on the same structures. There most ions with two or more negative charges don't bind their last electrons, which only the basis holds in. CCSD(T) is a composite estimate of its basis limit in a vacuum, with ωB97M-V's solvation energy added: Hartree–Fock in quadruple zeta, MP2's correlation extrapolated from triple and quadruple zeta (both by PySCF), and Psi4's DLPNO-CCSD(T) less its local MP2 in triple zeta, with its normal cut-offs, but for a tight one on pairs and looser ones on triples. The bases are jun-cc-pV(n+d)Z for H, B to F and Al to Cl, cc-pwCVnZ for the d block, and aug-cc-pwCVnZ less its highest diffuse shell for the heavier p block, with core potentials from Cu on. The d block's outer cores and the heavier p block's d shells are correlated, and other cores are frozen. On 14 small reactions of ours, the local approximation was 0.014 eV (0.6% of their mean size) from canonical CCSD(T) on average, and at most 0.04 eV (3%), and bound every complex a little too weakly.", "water": "With outer waters, a water molecule's chemical potential is the step from (H₂O)₁₂ to (H₂O)₁₃, by the means of about 16 searches of each. Without them, it's that of one molecule in the continuum, at 55.34 mol/L.", "protons": "With outer waters, the proton's chemical potential is calculated, as the step from (H₂O)₁₂ to H⁺(H₂O)₁₂. Without them it isn't calculated: its hydration free energy is −1112.5 kJ/mol, which Tissandier and colleagues derived from measurements (as given by Kelly, Cramer and Truhlar, J. Phys. Chem. B 111, 408).", "electrons": "The electron is at the standard hydrogen electrode, with H₂ gas at 1 bar calculated in the same method.", "properties": "Charges, spins and Wiberg's bond orders are of ωB97M-V's orbitals in SMD, in intrinsic atomic orbitals that are built on the free atoms' Hartree–Fock orbitals. The frontier levels are that calculation's too, where the lowest empty one is often a diffuse state, and the dipole is about the centre of mass.", "tests": "Of 464 species that were searched again with twice the starts, 13 came out over 14 kJ/mol lower with outer waters, which is 2.5 powers of ten in a constant, and 13 as much higher. The largest fall was 25 kJ/mol. Of 925 searches of outer waters on ions that had several, 1 ended over 25 kJ/mol above their middle one, or the lower of two. Such a stray is left out, but wouldn't be noticed in a complex with a ligand, which nearly always has only one. In 189 reactions with no outer waters, ωB97M-V/def2-QZVPPD was 2.9 kJ/mol from the main method on average (4.2% of their free energies' mean size). In 189 reactions with no outer waters, ωB97M-V by Psi4 was 0.9 kJ/mol from the main method on average (1.3% of their free energies' mean size).", "runs": "The runs below include those on rival forms, whose warnings needn't apply to the forms that are used."}, "results": [{"model": "with 12 outer waters", "equation": "[PtCl₂(OH)₂(H₂O)₂] + 2 e⁻ ⇌ [PtCl₂(OH)₂]²⁻ + 2 H₂O", "known_error": "Against 76 potentials that were measured, or follow from measured constants, ωB97M-V's values with 12 outer waters were 0.20 V off on average (34% of their mean size), with a mean error of +0.12. The other methods' average misses were: PBE0-D3(BJ) 0.19, r²SCAN-D4 0.31, CCSD(T) 0.08 (on 12). Between like-charged cases that differ only in the ion or the ligand, the 104 changes were off by 35% of their measured mean size, and 96% of the 83 of 0.2 V or more had the right sign. Within one oxidation state, the 46 changes were off by 14% of their measured mean size, and 100% of the 35 of 0.2 V or more had the right sign. The check of ωB97M-V, whose marks were 0.3 V, 50% and 85%, was passed. For the 2 with this case's charges, the mean error was −0.18. For the 6 with this ligand, the mean error was +0.02, with a standard deviation of 0.19. Too few have this ion to give an error for those.", "scatter": "Independent searches of one solute's outer waters scatter by about 6 kJ/mol, which here is a standard deviation of about 0.04 in the value.", "standard potential against the hydrogen electrode, in V": {"ωB97M-V": 0.73, "PBE0-D3(BJ)": 0.78, "r²SCAN-D4": 0.53, "CCSD(T)": 0.67}, "agreement": "The 4 methods agree in sign, and span 0.25, or 34% of ωB97M-V's value. They share the structures and the model of the water, whose errors aren't in that spread."}, {"model": "with no outer waters", "equation": "[PtCl₂(OH)₂(H₂O)₂] + 2 e⁻ ⇌ [PtCl₂(OH)₂]²⁻ + 2 H₂O", "known_error": "Against 76 potentials that were measured, or follow from measured constants, ωB97M-V's values with no outer waters were 0.47 V off on average (83% of their mean size), with a mean error of +0.43. The other methods' average misses were: PBE0-D3(BJ) 0.36, r²SCAN-D4 0.27, LC-ωPBE-D3(BJ) 0.44, CCSD(T) 0.29 (on 12). Between like-charged cases that differ only in the ion or the ligand, the 104 changes were off by 29% of their measured mean size, and 99% of the 83 of 0.2 V or more had the right sign. Within one oxidation state, the 46 changes were off by 18% of their measured mean size, and 100% of the 35 of 0.2 V or more had the right sign. The check of ωB97M-V, whose marks were 0.3 V, 50% and 85%, was missed. For the 2 with this case's charges, the mean error was −0.12. For the 6 with this ligand, the mean error was +0.51, with a standard deviation of 0.38. Too few have this ion to give an error for those.", "standard potential against the hydrogen electrode, in V": {"ωB97M-V": 0.86, "PBE0-D3(BJ)": 0.66, "r²SCAN-D4": 0.47, "LC-ωPBE-D3(BJ)": 0.69, "CCSD(T)": 0.69}, "agreement": "The 5 methods agree in sign, and span 0.39, or 45% of ωB97M-V's value. They share the structures and the model of the water, whose errors aren't in that spread.", "in_another_continuum": {"ωB97M-V in C-PCM": 0.87}}], "free_energy's_parts_kJ_per_mol, with H₂ as the reductant": {"ωB97M-V energy in a vacuum": 2918.6, "ωB97M-V SMD solvation": -753.1, "the protons' cited hydration": -2225.1, "B3LYP-D4 nuclear motion, with spin and symmetry": -106.4, "total with no outer waters": -166.0, "ωB97M-V change to the model with outer waters": 24.3, "total with 12 outer waters": -141.7}, "species": [{"species": "[PtCl₂(OH)₂(H₂O)₂]", "spin": "singlet", "spins_tried": ["singlet"], "coordination_number": 6, "shape": "octahedral", "opposite_each_other": ["Cl and Cl", "H₂O and OH", "H₂O and OH"], "bonds_to_the_centre": [{"donor": "Cl", "B3LYP-D4_lengths_Å": [2.351, 2.351], "ωB97M-V_bond_orders": [0.47, 0.47]}, {"donor": "OH", "B3LYP-D4_lengths_Å": [1.964, 1.964], "ωB97M-V_bond_orders": [0.62, 0.62]}, {"donor": "H₂O", "B3LYP-D4_lengths_Å": [2.114, 2.114], "ωB97M-V_bond_orders": [0.27, 0.27]}], "ωB97M-V_charges_e": {"Pt": 1.53, "Cl, on average": -0.51, "OH, on average": -0.46, "H₂O, on average": 0.2}, "most_positive_proton": {"on": "O", "ωB97M-V_charge_e": 0.448, "B3LYP-D4_bond_length_Å": 0.977}, "ωB97M-V_levels_eV": {"highest filled": -10.293, "lowest empty": -1.098}, "ωB97M-V_dipole_D": 8.32, "ωB97M-V_SMD_solvation_energy_kJ_per_mol": -132.0, "CCSD_T1_diagnostic": 0.0169, "B3LYP-D4_zero_point_energy_kJ_per_mol": 212.0, "symmetry_number": 2, "searched": {"relaxations by the learned potential": 264, "constitutions ranked by DFT": 8, "forms that DFT began to relax": 7}, "B3LYP-D4_harmonic_wavenumbers_cm⁻¹": "46i 102 129 135 146 158 163 207 209 219 228 243 246 314 324 410 412 606 608 652 664 785 798 1058 1063 1592 1595 3675 3681 3740 3742 3747 3750", "B3LYP-D4_atoms_Å": "Pt 0.000 0.000 0.000; Cl -1.016 2.070 -0.461; Cl 1.015 -2.070 0.458; O 0.065 0.436 1.914; O -1.781 -0.813 0.155; O -0.023 -0.469 -2.061; O 1.910 0.879 -0.217; H -1.637 -1.703 0.519; H 0.651 -1.133 -2.301; H -0.441 1.259 2.018; H 2.252 1.151 0.656; H 1.890 1.692 -0.755; H -0.881 -0.868 -2.303", "its_clusters_with_outer_waters": [{"hydrogen_bonds_given_to_the_outer_waters": 6, "hydrogen_bonds_taken_from_them": 6, "ωB97M-V_charge_on_them_e": 0.14, "B3LYP-D4_bonds_to_the_centre_Å": {"Cl": [2.35, 2.354], "OH": [1.991, 1.994], "H₂O": [2.075, 2.083]}, "ωB97M-V_chemical_potential_less_that_with_no_outer_waters_kJ_per_mol": -22.7}], "the_first_cluster's_B3LYP-D4_atoms_Å": "Pt 0.000 0.000 0.000; Cl -1.379 1.874 -0.333; Cl 1.382 -1.880 0.307; O 0.213 0.420 1.935; O -1.616 -1.085 0.435; O -0.214 -0.450 -2.023; O 1.683 1.119 -0.471; H -1.358 -1.684 1.161; H 0.612 -0.839 -2.457; H -0.524 1.014 2.223; H 2.052 1.542 0.365; H 1.534 1.864 -1.173; H -0.958 -1.123 -2.142; O -3.596 0.149 1.928; H -2.922 -0.226 1.311; H -3.625 -0.506 2.662; O -3.302 -1.733 3.987; H -2.332 -1.786 3.807; H -3.372 -1.336 4.868; O -0.686 -1.810 3.195; H 0.032 -2.408 3.449; H -0.253 -0.995 2.831; O 2.441 1.886 1.921; H 1.612 1.383 2.149; H 2.256 2.809 2.151; O 1.892 -1.330 -3.311; H 1.976 -2.293 -3.382; H 2.683 -1.014 -2.803; O 1.709 0.565 -5.299; H 1.778 -0.242 -4.737; H 1.769 0.260 -6.217; O -0.430 1.720 -3.890; H 0.228 1.354 -4.522; H -0.545 1.000 -3.238; O 3.783 -0.055 -1.881; H 4.493 -0.473 -1.370; H 3.134 0.286 -1.225; O 1.469 2.904 -2.281; H 2.275 2.702 -2.818; H 0.724 2.600 -2.857; O -2.244 -2.095 -1.947; H -2.014 -3.031 -2.055; H -2.157 -1.908 -0.974; O -1.840 1.899 3.091; H -2.551 1.330 2.698; H -1.815 1.649 4.027; O 3.605 2.012 -3.798; H 3.848 1.306 -3.163; H 3.031 1.553 -4.450"}, {"species": "[PtCl₂(OH)₂]²⁻", "spin": "singlet", "spins_tried": ["singlet"], "coordination_number": 4, "shape": "square planar", "opposite_each_other": ["Cl and OH", "Cl and OH"], "bonds_to_the_centre": [{"donor": "Cl", "B3LYP-D4_lengths_Å": [2.367, 2.367], "ωB97M-V_bond_orders": [0.43, 0.43]}, {"donor": "OH", "B3LYP-D4_lengths_Å": [2.037, 2.037], "ωB97M-V_bond_orders": [0.45, 0.45]}], "ωB97M-V_charges_e": {"Pt": 0.66, "Cl, on average": -0.66, "OH, on average": -0.67}, "most_positive_proton": {"on": "O", "ωB97M-V_charge_e": 0.363, "B3LYP-D4_bond_length_Å": 0.969}, "ωB97M-V_levels_eV": {"highest filled": -7.981, "lowest empty": 0.973}, "ωB97M-V_dipole_D": 2.25, "ωB97M-V_SMD_solvation_energy_kJ_per_mol": -823.6, "CCSD_T1_diagnostic": 0.018, "B3LYP-D4_zero_point_energy_kJ_per_mol": 73.2, "symmetry_number": 2, "searched": {"relaxations by the learned potential": 264, "constitutions ranked by DFT": 7, "forms that DFT began to relax": 15}, "B3LYP-D4_harmonic_wavenumbers_cm⁻¹": "129 131 165 184 223 252 261 284 290 487 508 890 896 3768 3770", "B3LYP-D4_atoms_Å": "Pt 0.000 0.000 0.000; Cl 1.867 1.416 0.327; Cl 0.584 -1.518 1.721; O -1.651 -1.126 -0.395; O -0.619 1.220 -1.508; H -1.614 -1.870 0.226; H 0.046 1.923 -1.563", "its_clusters_with_outer_waters": [{"hydrogen_bonds_given_to_the_outer_waters": 1, "hydrogen_bonds_taken_from_them": 8, "ωB97M-V_charge_on_them_e": -0.56, "B3LYP-D4_bonds_to_the_centre_Å": {"Cl": [2.354, 2.366], "OH": [2.036, 2.045]}, "ωB97M-V_chemical_potential_less_that_with_no_outer_waters_kJ_per_mol": -30.6}], "the_first_cluster's_B3LYP-D4_atoms_Å": "Pt 0.000 0.000 0.000; Cl 1.788 1.513 -0.238; Cl 0.399 -0.295 2.313; O -1.608 -1.263 0.065; O -0.442 0.283 -1.967; H -1.649 -1.701 0.936; H 0.176 0.958 -2.289; O -0.022 -1.916 -3.402; H -0.568 -2.555 -2.896; H -0.173 -1.061 -2.902; O -1.944 2.122 2.250; H -1.424 2.744 1.689; H -1.309 1.407 2.438; O -2.106 4.060 -1.652; H -1.496 3.987 -0.889; H -2.407 3.132 -1.808; O -4.467 -0.996 2.681; H -4.224 -0.398 1.929; H -4.620 -0.404 3.432; O -2.061 -2.388 2.773; H -2.907 -1.883 2.824; H -1.367 -1.737 2.982; O 1.085 -4.221 -0.620; H 1.637 -3.678 -1.229; H 0.162 -4.013 -0.892; O -1.413 -3.371 -1.477; H -1.541 -2.553 -0.895; H -2.252 -3.854 -1.460; O 1.505 -3.377 1.967; H 1.336 -3.646 1.030; H 1.183 -2.459 2.025; O -2.888 1.422 -2.034; H -3.252 1.177 -1.157; H -1.991 0.986 -2.042; O 2.425 -2.555 -2.419; H 1.568 -2.306 -2.859; H 2.927 -3.034 -3.095; O -3.536 0.523 0.588; H -3.032 1.170 1.134; H -2.845 -0.164 0.356; O -0.384 3.716 0.575; H 0.346 3.107 0.327; H 0.049 4.497 0.953"}], "run_times": ["a search by a learned potential (OrbMol-v2, with a cheap continuum), with single points by B3LYP-D4 in C-PCM water in PySCF, 2 runs (3 to 13 atoms): 18 to 107 s each on 8 vCPUs (AMD EPYC).", "relaxation of the likeliest forms by B3LYP-D4 in C-PCM water, in PySCF, 4 runs (10 to 16 atoms): 56 to 433 s each on 8 vCPUs (AMD EPYC, Intel Xeon).", "a search by a learned potential (OrbMol-v2, with a cheap continuum), with single points and forces by B3LYP-D4 in C-PCM water in PySCF, 2 runs (10 to 16 atoms): 72 to 191 s each on 8 vCPUs (AMD EPYC, Intel Xeon).", "relaxation of the likeliest forms by B3LYP-D4 in C-PCM water, in PySCF (3 atoms): 17 s on 4 vCPUs (AMD EPYC).", "vibrations by B3LYP-D4 in C-PCM water, in PySCF, 3 runs (2 to 7 atoms): 5 to 102 s each on 4 vCPUs (AMD EPYC).", "def2-TZVPD single points in PySCF, in four functionals in SMD water, and in ωB97M-V also in C-PCM and a vacuum, 10 runs (2 to 13 atoms): 5 to 384 s each on 4 vCPUs (AMD EPYC, Intel Xeon).", "vibrations by B3LYP-D4 in C-PCM water, in PySCF (13 atoms): 192 s on 16 vCPUs (AMD EPYC).", "a search of outer waters by a learned potential (OrbMol-v2, with a cheap continuum), 2 runs (43 to 49 atoms): 567 to 874 s each on 32 vCPUs (AMD EPYC).", "relaxation with outer waters by B3LYP-D4 in C-PCM water, in PySCF, 3 runs (43 to 49 atoms): 610 to 1,024 s each on 16 vCPUs (AMD EPYC, Intel Xeon).", "vibrations with outer waters by B3LYP-D4 in C-PCM water, in PySCF, 3 runs (43 to 49 atoms): 1,547 to 2,053 s each on 32 vCPUs (AMD EPYC, Intel Xeon).", "def2-TZVPD single points in PySCF, in three functionals in SMD water, 2 runs (43 to 49 atoms): 1,024 to 1,339 s each on 16 vCPUs (AMD EPYC, Intel Xeon).", "a search by a learned potential (OrbMol-v2, with a cheap continuum and a closed-shell stand-in for the centre), with single points and forces by B3LYP-D4 in C-PCM water in PySCF (10 atoms): 91 s on 8 vCPUs (AMD EPYC).", "a search of outer waters by a learned potential (OrbMol-v2, with a cheap continuum), with a closed-shell stand-in for the centre (43 atoms): 840 s on 32 vCPUs (AMD EPYC).", "relaxation by B3LYP-D4 in C-PCM water, in PySCF (2 atoms): 17 s on 4 vCPUs (AMD EPYC)."]}